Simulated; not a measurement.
{"formula": "Mg2PuN3", "space_group": "Pnma", "property": "orbital make-up of the electronic states", "method": {"name": "r²SCAN, with Löwdin's projections of the states", "program": "our DFT code", "known_error": "In our tests on 61 crystals, our DFT code and VASP agreed within 0.05 eV on a centre and 1 point on a share nine times in ten, but another choice of orbitals often changes a share by 10 to 60% of itself, and typically moves a centre by 0.1 eV, or by 0.3 for an early metal's d and 0.7 for a metal's p."}, "notes": ["Our DFT code projects the states on free atoms' orbitals, made orthogonal by Löwdin's method, and our own script averages over energy, so counts and shares are approximate.", "A shell's centre is the mean energy of the middle 80% of its filled states, over all its element's atoms, and its marks are the means around their 10% and 90% points. Its count includes its share of the bonds, so a formally empty shell has one too.", "What a shell has below the lowest energy that is counted, as in the 2s bands of N, O and F, is left out, so its count can be short.", "Energies are from the valence-band top, and states are counted down to −12 eV. A shell may have gaps between its marks, so its centre is a mean and needn't be a level. Weight in a distant band can pull a mark far out, and the centre too.", "In reality the 5f states of Pu are much changed by spin–orbit coupling and by correlation, which are left out, so their figures are only a rough guide.", "The shares of the highest filled and the lowest empty state are means over any states that are degenerate with them. Those within 0.3 eV can differ, since a flatter band nearby can outweigh that state.", "The rest of the states lies in shells that aren't named, such as most elements' outer s, or in no orbital, as between the atoms. Most metals' empty p shells aren't projected on, so their neighbours' counts and shares take in part of that weight.", "The d shell of Pu is wide enough to take in part of the neighbours' states, so its weight in the filled states can be too high.", "The remaining notes are on the crystal's structure and ground state.", "A partly filled 5f shell has several states in r²SCAN, and a calculation can end in one that is up to 0.1 eV per atom above the lowest, with another gap and another ranking of the magnetic orders.", "r²SCAN puts the filled 5f levels of plutonium too high and the empty ones too low, so the real gap may be much wider than r²SCAN's.", "r²SCAN can choose the wrong magnetic order, or give one to a crystal that really has none."], "caution": "The crystal's structure or ground state is in some doubt; see the notes after the results.", "structure": {"cell": {"a": 6.381, "b": 4.695, "c": 9.522}, "sites": [["Mg", "4c", 0.0989, 0.25, 0.2507], ["Mg", "4c", 0.1347, 0.25, 0.5765], ["Pu", "4c", 0.1435, 0.25, 0.9116], ["N", "4c", 0.3535, 0.25, 0.0684], ["N", "4c", 0.3594, 0.25, 0.4101], ["N", "4c", 0.4182, 0.25, 0.7428]], "relaxed_in": "r²SCAN", "starting_structure": "a calculated one from the Alexandria database"}, "values": {"filled_shells": {"Pu 6d": {"electrons_per_atom": 1.9, "centre_eV": -3.95, "lower_mark_eV": -5.6, "upper_mark_eV": -2.1}, "Pu 5f": {"electrons_per_atom": 5.1, "centre_eV": -1.34, "lower_mark_eV": -3.3, "upper_mark_eV": -0.3}, "N 2p": {"electrons_per_atom": 4.2, "centre_eV": -2.92, "lower_mark_eV": -4.8, "upper_mark_eV": -1.3}}, "shares_within_0.3_eV_of_the_valence_band_top_percent": {"Pu 5f": 70, "N 2p": 23, "Pu 6d": 4, "the rest": 3}, "shares_within_0.3_eV_of_the_conduction_band_bottom_percent": {"Pu 5f": 83, "N 2p": 9, "Pu 6d": 4, "the rest": 4}, "shares_of_the_highest_filled_state_percent": {"Pu 5f": 59, "N 2p": 30, "Pu 6d": 8, "the rest": 4}, "shares_of_the_lowest_empty_state_percent": {"Pu 5f": 90, "N 2p": 5, "Pu 6d": 2, "the rest": 3}}, "ground_state": {"method": "r²SCAN", "program": "our DFT code", "energy_above_hull_meV_per_atom": 0, "magnetic_order": "antiferromagnetic"}, "notes_on_the_results": {"notes": ["The remaining notes are on the crystal's structure and ground state.", "The ground state's moments on plutonium are the spins alone, without the orbital moments that spin–orbit coupling brings. The real moments on plutonium, and their order, may be quite different, or they may vanish."]}, "run_times": {"this_property": ["Our DFT code, r²SCAN single point with density of states (48 atoms, 54 k-points, 432-point k-mesh for the density of states, spin-polarised): 3.6 min on 16 vCPUs (AMD EPYC)."]}}